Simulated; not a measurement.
{"formula": "Cs2PtTe2", "space_group": "Immm", "property": "effective masses", "method": {"name": "r²SCAN+rVV10 without spin–orbit coupling or phonons, as the bare bands' conductivity masses, averaged over each edge's carriers at 300 K", "program": "The DFT code and BoltzTraP2 26.3.1", "known_error": "In our tests against HSE06 with spin–orbit coupling, r²SCAN's mean masses were 8% off for the electrons of 12 semiconductors and 13% off for the holes of nine, which were mostly too light."}, "notes": ["A carrier's mass is the harmonic mean over directions.", "The distance to the next band is the least at one k-point, among the states within 0.1 eV of the edge.", "Spin–orbit coupling on its heavy atoms can change the masses markedly.", "Coordinates of k are in the reciprocal axes of the conventional cell.", "The remaining notes are on the crystal's structure and ground state.", "Without spin–orbit coupling, a narrow gap in r²SCAN+rVV10 of a compound of Sb, Te, Hg or Tl can be too wide as well as too narrow."], "values": {"electron_mass_mₑ": 0.7, "electron_masses_by_direction_mₑ": {"along a": 0.4, "along b": 0.65, "along c": 3.5}, "electron_density_of_states_mass_mₑ": 2.2, "effective_density_of_conduction_states_at_300_K_per_cm3": 8e+19, "conduction_bottom_at": "near k = (0.26, 0.55, 0.01)", "distance_to_the_next_conduction_band_eV": 1.45, "hole_mass_mₑ": 1.1, "hole_masses_by_direction_mₑ": {"along b": 0.7, "along a": 1.0, "along c": 2.2}, "hole_density_of_states_mass_mₑ": 1.2, "effective_density_of_valence_states_at_300_K_per_cm3": 3.1e+19, "valence_top_at": "Γ", "distance_to_the_next_valence_band_eV": 0.37}, "structure": {"cell": {"a": 4.032, "b": 8.308, "c": 11.183}, "sites": [["Cs", "4i", 0, 0, 0.3001], ["Pt", "2b", 0, 0.5, 0.5], ["Te", "4g", 0, 0.2083, 0]], "relaxed_in": "r²SCAN+rVV10", "starting_structure": "a calculated one, made by putting other elements into a structure from the Materials Project or the Crystallography Open Database and relaxing it with the learned potential PET-OMat"}, "ground_state": {"method": "r²SCAN+rVV10", "program": "dft", "energy_above_hull_meV_per_atom": 0, "magnetic_order": "none"}, "run_times": {"this_property": ["r²SCAN+rVV10 single point with band energies, 2 runs (5 atoms, 48 k-points): 10 s (bands at 1 k-point) and 11 s (bands at 54 k-points) on 4 vCPUs (Intel Xeon).", "r²SCAN+rVV10 single point with band energies, 5 runs (5 atoms, 48 k-points): from 6 s (bands at 320 k-points) to 17 s (bands at 262 k-points) on 16 vCPUs, summing to 47 s.", "BoltzTraP2, band interpolation and Boltzmann transport (5 atoms, 3 bands, 808 irreducible k-points): 24 s on 4 vCPUs (Intel Xeon).", "Together these used 16 vCPU-minutes."]}}